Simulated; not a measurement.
{"formula": "Ca2Pd(PO4)2", "space_group": "C2/m", "property": "electric field gradients and quadrupole couplings", "method": {"name": "r²SCAN", "program": "dft", "known_error": "In our tests on 74 crystals, 83 quadrupole couplings of various elements lay typically 10% from the measured ones, and within 25% four times in five, though small ones can be far off."}, "notes": ["The gradients are for atoms at rest. Vzz is the tensor's principal value of largest size. A coupling is the size of eQVzz/h, for the isotope's tabulated quadrupole moment Q (Stone, IAEA, INDC(NDS)-0833, 2021). A site's number counts its element's sites in the structure's order.", "The remaining notes are on the crystal's structure and ground state.", "In our tests on compounds of Rh, Ir, Pd, Pt or Au with oxygen or a halogen, the gap in r²SCAN was typically 30 to 50% narrower than HSE06's, which may itself be too wide."], "structure": {"cell": {"a": 11.203, "b": 5.095, "c": 6.298, "beta": 107.99}, "sites": [["Ca", "4i", 0.3349, 0, 0.2786], ["Pd", "2a", 0, 0, 0], ["P", "4i", 0.3465, 0, 0.7756], ["O", "4i", 0.2147, 0, 0.6108], ["O", "4i", 0.4478, 0, 0.6629], ["O", "8j", 0.1425, 0.258, 0.0656]], "relaxed_in": "r²SCAN", "starting_structure": "a calculated one, made by putting other elements into a structure from the Materials Project or the Crystallography Open Database and relaxing it with the learned potential PET-OMat"}, "values": {"sites": {"Ca": {"Vzz_1e21_V_per_m2": -3.14, "asymmetry": 0.76, "isotope": "43Ca", "quadrupole_coupling_size_MHz": 3.1, "highest_NQR_line_MHz": 0.624}, "Pd": {"Vzz_1e21_V_per_m2": null}, "P": {"Vzz_1e21_V_per_m2": -2.87, "asymmetry": 0.75}, "O1": {"Vzz_1e21_V_per_m2": 6.79, "asymmetry": 0.02, "Vzz_axis": "towards a neighbouring P", "isotope": "17O", "quadrupole_coupling_size_MHz": 4.2, "highest_NQR_line_MHz": 1.26}, "O2": {"Vzz_1e21_V_per_m2": 7.76, "asymmetry": 0.11, "Vzz_axis": "towards a neighbouring P", "isotope": "17O", "quadrupole_coupling_size_MHz": 4.81, "highest_NQR_line_MHz": 1.44}, "O3": {"Vzz_1e21_V_per_m2": 9.06, "asymmetry": 0.67, "Vzz_axis": "at 23° to its shortest bond (to P)", "isotope": "17O", "quadrupole_coupling_size_MHz": 5.61, "highest_NQR_line_MHz": 1.57}}}, "ground_state": {"method": "r²SCAN", "program": "dft", "energy_above_hull_meV_per_atom": 37, "magnetic_order": "none"}, "notes_on_the_results": {"notes": ["In 10²¹ V/m², Vzz comes out as −21.4 (asymmetry 0.20) at Pd. That isn't given as a value, since it's what is left of large parts that cancel, on which our codes have disagreed.", "By Löwdin's projections, O1's p orbital along the axis of Vzz holds 1.58 electrons, and the two across it 1.76 each on average; O2's p orbital along the axis of Vzz holds 1.56 electrons, and the two across it 1.77 each on average; O3's p orbital along the axis of Vzz holds 1.54 electrons, and the two across it 1.76 each on average. These counts move charge from anions to cations, so they compare only between sites with like neighbours, and to about 0.03 electron. In our tests such counts followed large changes of a gradient, but not always those of about 10%."]}, "run_times": {"this_property": ["r²SCAN single point with electric field gradients (13 atoms, 240 k-points): 14 s on 4 vCPUs (AMD EPYC).", "r²SCAN single point (13 atoms, 240 k-points): 23 s on 4 vCPUs (AMD EPYC).", "Together these used 2.5 vCPU-minutes."]}}